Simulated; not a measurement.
{"formula": "CsLiTcI6", "space_group": "P312", "property": "Bader charges", "method": {"name": "r²SCAN+rVV10, with Bader's analysis of the density", "program": "our DFT code", "known_error": "In our tests on over 100 crystals, our DFT code's and VASP's mean charges of an element differed by 0.01 e in the median, and by about 0.3 e at most, in perchlorates, where our DFT code's match a calculation with all the electrons."}, "notes": ["A Bader charge is not an oxidation state: in a salt it's usually smaller, and in an alloy it also counts how the atoms share the space.", "Our own script averages the atoms' charges, and gives any maximum of the density on a bond between two like atoms of a non-metal or metalloid to those atoms.", "The values leave out spin–orbit coupling.", "The remaining notes are on the crystal's structure and ground state.", "Without a U, the gap in r²SCAN+rVV10 of a compound with moments on an open d shell can be several times too narrow.", "With spin–orbit coupling a gap in r²SCAN+rVV10 is usually too narrow, so it needn't be nearer the real one than the gap without.", "r²SCAN+rVV10 can choose the wrong magnetic order, or give one to a crystal that really has none."], "values": {"mean_charges_e": {"Cs": 0.84, "Li": 0.9, "Tc": 1.06, "I": -0.47}, "mean_basin_volumes_Å3": {"Cs": 40.5, "Li": 3.9, "Tc": 16.0, "I": 48.5}}, "structure": {"cell": {"a": 7.273, "c": 8.622}, "sites": [["Cs", "1a", 0, 0, 0], ["Li", "1d", "1/3", "2/3", 0.5], ["Tc", "1f", "2/3", "1/3", 0.5], ["I", "6l", 0.3688, 0.0178, 0.6842]], "relaxed_in": "r²SCAN+rVV10", "starting_structure": "a calculated one from the Alexandria database"}, "ground_state": {"method": "r²SCAN+rVV10", "program": "our DFT code", "energy_above_hull_meV_per_atom": 91, "magnetic_order": "antiferromagnetic"}, "notes_on_the_results": {"notes": ["The basins leave out 11% of the cell, where the density is under 0.001 electrons per bohr³."]}, "run_times": {"this_property": ["Our DFT code, r²SCAN+rVV10 single point with Bader charges (18 atoms, 96 k-points, spin-polarised): 2.4 min on 16 vCPUs (Intel Xeon)."]}}